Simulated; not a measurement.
{"what": "Modifying a surface, as before an etch: added H, on a rearranged form of bare β-Si₃N₄(0001)", "coverage": "6 H atoms in the cell, which is 4.0 per nm², or 2 for each (1×1) cell of the unreconstructed face", "series": "The coverage changes, through 4, 6, 8, 14, 18 and 28 in the cell.", "method": "Plane-wave PAW DFT in our DFT code, with a smooth cutoff centred on 570 eV, a Γ-centred 2×2 mesh, a dipole correction, and Gaussian smearing of 0.02 eV, extrapolated to zero. Slabs and gases were relaxed in r²SCAN+rVV10. RPBE, rev-vdW-DF2 and HSE06 are single points on the r²SCAN+rVV10 structures and lattice, and of those only rev-vdW-DF2 has dispersion. The cell keeps the untreated lattice, so a modified layer can be strained. Energies have no zero-point, thermal or spin–orbit terms, and none is a barrier. Each slab's energy had a search for lower electronic states, spin-polarised ones included (a lighter one in HSE06). Each gas is the lowest of a few shapes, in each functional's own lowest spin, which needn't be the measured ground state.", "starting_surface": "H₁₈N₆₀Si₄₅, over 149.9 Å². The slab was cut from the bulk crystal, with five atomic planes. Its lowest layers are held at the bulk's places, and their cut bonds are capped with H. Its top was annealed with the learned potential PET-MAD-S 1.6, and r²SCAN+rVV10 then chose among several forms. This is the cleaved face, whose threefold Si and twofold N atoms have states in the gap. The crystal's own narrow channels run straight through the slab, to its held back. All that, and any count in its name, describes the surface as it was first made. A further search with nothing added, on learned potentials and then in DFT, found a rearranged form, which is the start here. Its energy against the first, in eV a cell, is -1.51 in r²SCAN+rVV10, -1.93 in RPBE and -1.71 in rev-vdW-DF2. Back bonds broken: 3 Si–N. New ones: 9 Si–N. Pairs of tetrahedra that share an edge, which may be unusually reactive: 9, against 0 at first. Atoms other than H, N, O, S and halogens that lie over 1.2 Å from the first places that they best match: 3 Si (up to 2.2 Å). A real surface needn't have this form.", "search": "Basin hopping with short anneals, on the learned potentials PET-MAD-XS and PET-MAD-S (1.6), which have no spin, tried 7,849 structures, with the added atoms on the surface, in its bonds and beneath it. The lowest from a search that began on the surface as it was first made was a start and a candidate too. The surface's own atoms could move, but none was added or lost. A structure didn't count if a molecule had come off (but for a hydride that hydrogen bonds hold), if two like added atoms had bonded, if one lay among the held atoms, or if it stood over 6 Å above the starting top. DFT calculated 17 of them and relaxed 3, with PET-MAD-S choosing the optimiser's steps. DFT ranked them without spin, apart from the few that had a search for lower states, and then tried 1 of the others again with spin. The lowest in this cell needn't be the real surface's form, nor one that it can reach.", "known_errors": "This surface's values haven't been checked against measurements. On elemental metals, r²SCAN+rVV10 overbound 14 measured adatoms by a mean 12% of their bonds (0.41 eV), and RPBE erred by 5%. Against nine measured enthalpies of reactions among main-group gases, the bare electronic energies were off by a mean 2% (0.16 eV) in r²SCAN+rVV10, 8% in RPBE, 5% in rev-vdW-DF2 and 2% in HSE06. Against four of tungsten's fluorides, which also lack spin–orbit coupling, r²SCAN+rVV10 overbound by a mean 7% (0.9 eV). Removal energies haven't been checked against measurements, and aren't etch rates. They can jump by several eV between coverages, with how well the hole heals. Of about 1,600 whose remaining atoms another calculation also reached, a fifth were over 10% lower with the rest in its lowest known form. RPBE's removal energies can be far below the others'. In one test each on Si, TiN and HfO₂, relaxing the slabs in RPBE at its own volume raised them by 1, 5 and 19% (up to 0.65 eV), which closed under a fifth of that difference. A second search, twice as hard and from another seed, ended over 0.05 eV a cell above or below the first in 3 of 78 plain overlayers, and in 33 of 76 rebuilt layers. Those 33 differed by a median 3% of the mean reaction energy (0.04 eV), and four by over 10%. On the same structures and one k-point, VASP differed from our DFT code by a mean 0.7% in both 173 reaction energies (0.01 eV) and 100 removal energies (0.03 eV).", "lowest_structure_in_r²SCAN+rVV10": "The added atoms lie on the surface, and break none of its back bonds.", "reaction_energies_eV (negative is downhill)": [{"reaction": "1/2 H₂(g) → H(surface)", "mean_from_the_starting_surface": {"r²SCAN+rVV10": -1.43, "RPBE": -1.24, "rev-vdW-DF2": -1.33, "HSE06": -1.45}, "methods_on_its_sign": "they agree", "mean_from_4_to_6_in_the_cell": {"r²SCAN+rVV10": -1.43, "RPBE": -1.24, "rev-vdW-DF2": -1.33, "HSE06": -1.45}}, {"reaction": "H(g) → H(surface)", "mean_from_the_starting_surface": {"r²SCAN+rVV10": -3.76, "RPBE": -3.52, "rev-vdW-DF2": -3.76, "HSE06": -3.71}, "methods_on_its_sign": "they agree"}], "taking_off_an_atom": {"about": "The energy to take one atom of the surface into the gas, alone or with ligands from within 5 Å. PET-MAD-S ranked up to 12 unlike atoms that have enough within that reach, mostly with only their own and the nearest others, and DFT relaxed what the easiest of those left behind. That had no further search, so each value is an upper bound on its reaction's energy in this cell. A lone atom was taken from a modified site. Bonds and moves are net changes, since a like atom can drop into the hole. Only these products were tried.", "from_this_surface": [{"leaves_as": "NH₃(g)", "its_unpaired_electrons_in_r²SCAN+rVV10": 0, "energy_eV": {"r²SCAN+rVV10": 6.8, "RPBE": 5.6, "rev-vdW-DF2": 6.21, "HSE06": 6.7}, "methods_on_the_sign": "they agree", "bonds_cut": {"Si–N": 3, "N–H": 2, "Si–H": 1}, "its_ligands": "It had none of its 3 ligands, and took 3 from other atoms.", "atoms_tried": 3, "largest_move_of_the_rest_Å": 0.62}]}, "the_modified_layer": {"about": "All in r²SCAN+rVV10, as means over each group. For the surface's own atoms, two numbers are the values before and after the modification. Bonds are judged by distance. A back bond joins two of the starting surface's atoms, other than H and terminal groups, and counts as broken once it's 25% longer or another atom has gone into it. ICOHP (more negative for a stronger covalent bond, and not a bond energy) and the bond order ICOBI come from our DFT code's own, still provisional projection, and compare only between bonds of the same elements. Bader's charges are left out where their basins are in doubt. Löwdin's depend on the projection, and show only trends.", "added_atoms": [{"atoms": "3 H, bonded to 1 N", "height_over_those_Å": 0.78, "Bader_charge_e": 0.4, "Löwdin_charge_e": 0.34, "H–N": {"length_Å": 1.014, "ICOHP_eV": -8.66, "ICOBI": 0.86}}, {"atoms": "3 H, bonded to 1 Si", "height_over_those_Å": 1.12, "Bader_charge_e": -0.7, "Löwdin_charge_e": -0.1, "H–Si": {"length_Å": 1.473, "ICOHP_eV": -6.54, "ICOBI": 0.89}}], "lowest_and_highest_added_atom_over_the_starting_top_Å": [0.73, 0.79], "mean_distance_to_the_nearest_like_added_atom_Å": {"H": 2.52}, "the_surface's_atoms": [{"atoms": "3 N, bonded to 1 H of the added atoms", "rise_Å": 0.01, "Bader_charge_e": [-2.25, -1.97], "change_of_Löwdin_charge_e": 0.03, "back_bonds_an_atom": {"before": 2.0, "kept": 2.0}, "kept_back_bonds": {"to": "Si", "length_Å": [1.652, 1.755], "ICOHP_eV": [-10.5, -8.22], "ICOBI": [1.222, 0.877]}}, {"atoms": "3 Si, bonded to 1 H of the added atoms", "rise_Å": 0.25, "Bader_charge_e": [3.05, 3.09], "change_of_Löwdin_charge_e": -0.2, "back_bonds_an_atom": {"before": 3.0, "kept": 3.0}, "kept_back_bonds": {"to": "N", "length_Å": [1.696, 1.774], "ICOHP_eV": [-9.23, -7.48], "ICOBI": [1.03, 0.801]}}], "broken_back_bonds_in_the_cell": 0}, "levels_eV": {"about": "The edges are the highest filled and lowest empty levels on the mesh, from the vacuum over the top face. The whole slab's are often states of its untreated back, so the upper half's take only levels with a third or more of their weight above about the starting slab's middle, and can jump by 1 eV or more as a level crosses that share. They are a thin slab's, which may be surface states, and aren't the bulk's ionisation energy or electron affinity.", "edges": {"r²SCAN+rVV10": {"before": {"whole_slab": [-6.38, -3.11], "upper_half": [-6.38, -3.11]}, "after": {"whole_slab": [-5.49, -1.67], "upper_half": [-5.49, -1.67]}}, "HSE06": {"before": {"whole_slab": [-6.97, -2.82], "upper_half": [-6.97, -2.82]}, "after": {"whole_slab": [-6.07, -1.42], "upper_half": [-6.07, -1.42]}}}, "rise_of_the_vacuum_level_over_the_held_atoms'_potential": {"r²SCAN+rVV10": -0.99, "RPBE": -0.95, "rev-vdW-DF2": -0.98, "HSE06": -1.0}}, "other_structures": {"others_that_r²SCAN+rVV10_relaxed_to_within_0.01_to_0.2_eV_a_cell": 0}, "structure": {"about": "Relaxed in r²SCAN+rVV10, in Cartesian Å, and without its 60 deepest atoms.", "cell": [[13.158, 0.0, 0.0], [-6.579, 11.395, 0.0], [0.0, 0.0, 27.0]], "added": ["H 2.72 11.26 10.28", "H 2.72 3.67 10.28", "H -3.86 7.46 10.28", "H 0.49 4.83 10.22", "H 7.07 1.03 10.22", "H 7.07 8.63 10.22"], "others": ["N 9.46 0.50 9.50", "N -3.70 8.10 9.50", "N 2.88 4.30 9.50", "Si 1.38 5.18 9.09", "Si 7.96 1.38 9.09", "Si 7.96 8.98 9.09", "N 5.94 5.50 9.02", "N -0.64 1.71 9.02", "N -0.64 9.30 9.02", "N -4.83 10.66 8.96", "N 1.75 6.86 8.96", "N 8.33 3.06 8.96", "Si 4.47 4.41 8.84", "Si 11.05 0.62 8.84", "Si -2.11 8.21 8.84", "N -1.06 6.86 8.71", "N 5.52 3.06 8.71", "N 5.52 10.65 8.71", "Si 0.44 0.39 8.59", "Si 0.44 7.99 8.59", "Si 7.02 4.19 8.59", "N 4.40 7.79 7.80", "N -2.18 4.00 7.80", "N 4.40 0.20 7.80", "Si 5.32 1.71 7.62", "Si 5.32 9.31 7.62", "Si -1.26 5.51 7.62", "N 0.39 4.92 7.60", "N 6.97 1.13 7.60", "N 6.97 8.72 7.60", "Si -3.89 11.22 7.58", "Si 2.69 7.43 7.58", "Si 9.26 3.63 7.58", "Si -1.20 10.15 7.55", "Si 5.38 6.35 7.55", "Si -1.20 2.55 7.55", "N 1.63 1.20 7.51", "N 1.63 8.80 7.51", "N 8.21 5.00 7.51", "N 4.16 5.12 7.33", "N 10.73 1.33 7.33", "N -2.42 8.92 7.33", "N 4.72 2.45 6.14", "N 4.72 10.05 6.14", "N -1.86 6.25 6.14", "Si 1.45 2.17 6.12", "Si 1.45 9.77 6.12", "Si 8.03 5.97 6.12", "N -0.25 10.07 6.10", "N 6.33 6.27 6.10", "N -0.25 2.47 6.10", "N -4.38 10.36 6.09", "N 2.20 6.56 6.09", "N 8.77 2.77 6.09", "N 2.22 3.71 6.09", "N 2.22 11.30 6.09", "N 8.80 7.51 6.09", "Si 1.22 5.12 6.09", "Si 7.80 1.32 6.09", "Si 7.80 8.91 6.09", "Si 3.90 4.01 6.06", "Si 10.48 0.21 6.06", "Si -2.68 7.81 6.06"]}, "run_times": ["r²SCAN+rVV10 relaxation of the starting surface in our DFT code, with other functionals' single points, 2 runs (123 atoms): 472 to 1,099 s each on 16 vCPUs (AMD EPYC, Intel Xeon).", "r²SCAN+rVV10 relaxations of a gas in our DFT code, with other functionals' single points, 3 runs (1 to 4 atoms): 29 to 164 s each on 8 vCPUs (AMD EPYC).", "relaxations with the treatment undone, on the learned potential PET-MAD-S (1.6): 34 s on 16 vCPUs (AMD EPYC).", "HSE06 single points in our DFT code, from r²SCAN+rVV10's states, 2 runs (123 to 129 atoms): 32 to 49 s each on one H100.", "basin hopping on the learned potentials PET-MAD-XS and PET-MAD-S (1.6), 3 runs (129 atoms): 1,450 to 2,306 s each on 16 vCPUs (AMD EPYC, Intel Xeon).", "r²SCAN+rVV10 relaxations of a coverage's candidates in our DFT code, with other functionals' single points, 2 runs (129 atoms): 781 to 1,150 s each on 16 vCPUs (AMD EPYC, Intel Xeon).", "r²SCAN+rVV10 relaxations of the surfaces that products leave behind, in our DFT code, with other functionals' single points (125 atoms): 792 s on 16 vCPUs (Intel Xeon)."]}